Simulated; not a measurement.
{"material": "Ge/In₀.₀₆₂₅Al₀.₉₃₇₅As on GaAs(110)", "family": "junctions between semiconductors of different families", "design": {"substrate": "GaAs", "face": "110", "first": "Ge", "second": "In0.0625Al0.9375As"}, "junction": "Ge/In₀.₀₆₂₅Al₀.₉₃₇₅As on GaAs(110)", "substrate": "GaAs", "face": "110", "method": "VASP. Each layer is strained to the substrate's lattice and relaxed in r²SCAN+rVV10. Its band edges are HSE06's, plus the shift that spin–orbit coupling gives the valence edge in r²SCAN. A superlattice of the two, relaxed in r²SCAN, lines them up. An alloy's conduction edge is the centre of its lowest unfolded valley. Its valence edge comes from the centre of its cell's three top levels, split again by the standard three-band formula, with its parents' calculated splitting under this strain and the cell's own strength of spin–orbit coupling.", "check_against_measurements": {"summary": "Against 14 measured junctions between families, the barrier for holes missed by 0.38 eV on average and by up to 0.75. Ten have germanium or its tin alloy as one side, six of them from one laboratory, and all ten steps came out too large in size. Only two join a III–V to a II–VI, and both came out about 0.2 eV too small. The other two, with silicon and copper chloride, came out 0.6 eV too small, and silicon-rich layers were left out of these rules after that was seen. Ten were measured on (001), where the offset depends on the interface's make-up, and all were calculated on (110). Barriers for electrons missed by 0.34 on average, their changes were no better than predicting none, and the gaps weren't scored.", "properties": {"barrier for holes": {"bar": "missed, with values 0.38 eV off on average against a bar of 0.34, though its error in a change is 0.17 where predicting no change has 0.49", "least_change_taken_as_resolved": "0.65 eV"}}, "failed": {"barrier for electrons": "an error in a change of 0.34 eV, against a bar of 0.17 and 0.33 for predicting no change"}}, "limits": "The atoms are at rest and the interfaces abrupt. Each layer is taken as coherent and uniform, whether or not it could be grown so. This method's gaps are mostly too small, by up to about 0.3 eV in cubic III–V compounds, 0.5 in cubic II–VI ones and 0.9 in ZnO, so it can close a narrow gap that is really open. Real interfaces between families mix and dope each other, which is left out. Against the centre of the top levels in cells of 256 atoms, in r²SCAN without spin–orbit coupling, an alloy's valence edge was mostly within 0.04 eV, but up to 0.12 too low in alloys of very unlike anions, whose highest, partly localised level lay up to 0.18 above it. The small cell also mixes the valleys, so the conduction edge can lie 0.3 eV above the cell's lowest level, and is then uncertain by about 0.1.", "definition": "A barrier is the step in energy that a carrier meets in passing from the first layer into the second, as the mean of the superlattice's two interfaces. For electrons it is the second layer's conduction edge less the first's, and for holes the first layer's valence edge less the second's.", "barriers_eV": {"HSE06": {"electrons": 0.03, "holes": 1.147}, "HSE06 with spin–orbit coupling": {"electrons": 0.03, "holes": 1.156}}, "alignment_as_calculated": "of type I, with both carriers in the first layer, though its smaller barrier is near enough to zero for the method's error to change the type", "first_layer": {"material": "Ge", "cell": "four atoms", "unstrained_a_by_Vegards_law_A": 5.65, "mean_strain_in_plane_percent": 0.02, "strain_along_growth_axis_percent": 0.04, "mean_tensile_stress_in_plane_GPa": -0.0, "mean_bond_lengths_A": {"Ge–Ge": 2.447}, "band_gap_eV": {"HSE06": 0.806, "HSE06 with spin–orbit coupling": 0.711}, "HSE06_valleys_above_conduction_edge_eV": {"L": [0.0, 0.0, -0.0, -0.0], "Γ": [0.08], "Δ": [0.24, 0.24, 0.24], "X": [0.44, 0.44, 0.44]}, "r2SCAN_splitting_of_top_two_valence_bands_eV": 0.002, "structure_before_relaxing": {"cell_A": [[3.996, 0.0, 0.0], [0.0, 5.651, 0.0], [0.0, 0.0, 3.995]], "symbols": ["Ge", "Ge", "Ge", "Ge"], "positions_A": [[0.0, 0.0, 0.999], [0.0, 1.413, 2.996], [1.998, 2.826, 2.996], [1.998, 4.238, 0.999]]}, "structure_after_relaxing": {"cell_A": [[3.996, 0.0, 0.0], [0.0, 5.651, 0.0], [0.0, 0.0, 3.997]], "symbols": ["Ge", "Ge", "Ge", "Ge"], "positions_A": [[0.0, 0.0, 0.999], [-0.0, 1.413, 2.998], [1.998, 2.826, 2.998], [1.998, 4.238, 0.999]]}}, "second_layer": {"material": "In0.0625Al0.9375As", "cell": "one special quasirandom structure of 32 atoms", "unstrained_a_by_Vegards_law_A": 5.692, "mean_strain_in_plane_percent": -0.72, "strain_along_growth_axis_percent": 0.42, "mean_tensile_stress_in_plane_GPa": -1.1, "mean_bond_lengths_A": {"Al–As": 2.448, "In–As": 2.586}, "band_gap_eV": {"HSE06": 1.984, "HSE06 with spin–orbit coupling": 1.897}, "HSE06_valleys_above_conduction_edge_eV": {"X": [0.05, 0.05, 0.0], "Δ": [0.19, 0.19, 0.14], "Γ": [0.74], "L": [0.85, 0.85, 0.74, 0.74]}, "splitting_of_top_two_valence_bands_from_its_parents_under_this_strain_eV": 0.058, "small_cells_own_highest_level_above_the_valence_edge_eV": -0.003, "structure_before_relaxing": {"cell_A": [[7.992, 0.0, 0.0], [0.0, 11.302, 0.0], [0.0, 0.0, 8.085]], "symbols": ["In", "As", "Al", "As", "Al", "As", "Al", "As", "Al", "As", "Al", "As", "Al", "As", "Al", "As", "Al", "As", "Al", "As", "Al", "As", "Al", "As", "Al", "As", "Al", "As", "Al", "As", "Al", "As"], "positions_A": [[0.0, 0.0, 1.011], [0.0, 1.413, 3.032], [1.998, 2.826, 3.032], [1.998, 4.238, 1.011], [0.0, 0.0, 5.053], [0.0, 1.413, 7.074], [1.998, 2.826, 7.074], [1.998, 4.238, 5.053], [0.0, 5.651, 1.011], [0.0, 7.064, 3.032], [1.998, 8.476, 3.032], [1.998, 9.889, 1.011], [0.0, 5.651, 5.053], [0.0, 7.064, 7.074], [1.998, 8.476, 7.074], [1.998, 9.889, 5.053], [3.996, 0.0, 1.011], [3.996, 1.413, 3.032], [5.994, 2.826, 3.032], [5.994, 4.238, 1.011], [3.996, 0.0, 5.053], [3.996, 1.413, 7.074], [5.994, 2.826, 7.074], [5.994, 4.238, 5.053], [3.996, 5.651, 1.011], [3.996, 7.064, 3.032], [5.994, 8.476, 3.032], [5.994, 9.889, 1.011], [3.996, 5.651, 5.053], [3.996, 7.064, 7.074], [5.994, 8.476, 7.074], [5.994, 9.889, 5.053]]}, "structure_after_relaxing": {"cell_A": [[7.992, 0.0, 0.0], [0.0, 11.302, 0.0], [0.0, 0.0, 8.083]], "symbols": ["In", "As", "Al", "As", "Al", "As", "Al", "As", "Al", "As", "Al", "As", "Al", "As", "Al", "As", "Al", "As", "Al", "As", "Al", "As", "Al", "As", "Al", "As", "Al", "As", "Al", "As", "Al", "As"], "positions_A": [[-0.0, 0.01, 1.01], [0.0, 1.495, 3.13], [2.016, 2.854, 3.045], [1.998, 4.234, 1.01], [0.0, 0.003, 5.052], [0.0, 1.495, 6.974], [2.016, 2.854, 7.06], [2.009, 4.257, 5.052], [-0.0, 5.655, 1.01], [-0.0, 7.058, 3.032], [2.011, 8.458, 3.048], [2.094, 9.798, 1.01], [-0.0, 5.658, 5.052], [-0.0, 7.058, 7.073], [2.011, 8.458, 7.057], [1.998, 9.884, 5.052], [3.996, 0.003, 1.01], [3.996, 1.407, 3.031], [5.976, 2.854, 3.045], [5.994, 4.234, 1.01], [3.996, 0.004, 5.052], [3.996, 1.407, 7.074], [5.976, 2.854, 7.06], [5.983, 4.257, 5.052], [3.996, 5.653, 1.01], [3.996, 7.036, 3.042], [5.981, 8.458, 3.048], [5.898, 9.798, 1.01], [3.996, 5.657, 5.052], [3.996, 7.036, 7.063], [5.981, 8.458, 7.057], [5.994, 9.884, 5.052]]}}, "superlattice_before_relaxing": {"cell_A": [[7.992, 0.0, 0.0], [0.0, 11.302, 0.0], [0.0, 0.0, 32.154]], "symbols": ["Ge", "Ge", "Ge", "Ge", "Ge", "Ge", "Ge", "Ge", "Ge", "Ge", "Ge", "Ge", "Ge", "Ge", "Ge", "Ge", "Ge", "Ge", "Ge", "Ge", "Ge", "Ge", "Ge", "Ge", "Ge", "Ge", "Ge", "Ge", "Ge", "Ge", "Ge", "Ge", "Ge", "Ge", "Ge", "Ge", "Ge", "Ge", "Ge", "Ge", "Ge", "Ge", "Ge", "Ge", "Ge", "Ge", "Ge", "Ge", "Ge", "Ge", "Ge", "Ge", "Ge", "Ge", "Ge", "Ge", "Ge", "Ge", "Ge", "Ge", "Ge", "Ge", "Ge", "Ge", "In", "As", "Al", "As", "Al", "As", "Al", "As", "Al", "As", "Al", "As", "Al", "As", "Al", "As", "Al", "As", "Al", "As", "Al", "As", "Al", "As", "Al", "As", "Al", "As", "Al", "As", "Al", "As", "In", "As", "Al", "As", "Al", "As", "Al", "As", "Al", "As", "Al", "As", "Al", "As", "Al", "As", "Al", "As", "Al", "As", "Al", "As", "Al", "As", "Al", "As", "Al", "As", "Al", "As", "Al", "As"], "positions_A": [[0.0, 0.0, 0.999], [0.0, 1.413, 2.998], [1.998, 2.826, 2.998], [1.998, 4.238, 0.999], [0.0, 0.0, 4.996], [0.0, 1.413, 6.994], [1.998, 2.826, 6.994], [1.998, 4.238, 4.996], [0.0, 0.0, 8.993], [0.0, 1.413, 10.991], [1.998, 2.826, 10.991], [1.998, 4.238, 8.993], [0.0, 0.0, 12.99], [0.0, 1.413, 14.988], [1.998, 2.826, 14.988], [1.998, 4.238, 12.99], [0.0, 5.651, 0.999], [0.0, 7.064, 2.998], [1.998, 8.477, 2.998], [1.998, 9.889, 0.999], [0.0, 5.651, 4.996], [0.0, 7.064, 6.994], [1.998, 8.477, 6.994], [1.998, 9.889, 4.996], [0.0, 5.651, 8.993], [0.0, 7.064, 10.991], [1.998, 8.477, 10.991], [1.998, 9.889, 8.993], [0.0, 5.651, 12.99], [0.0, 7.064, 14.988], [1.998, 8.477, 14.988], [1.998, 9.889, 12.99], [3.996, 0.0, 0.999], [3.996, 1.413, 2.998], [5.994, 2.826, 2.998], [5.994, 4.238, 0.999], [3.996, 0.0, 4.996], [3.996, 1.413, 6.994], [5.994, 2.826, 6.994], [5.994, 4.238, 4.996], [3.996, 0.0, 8.993], [3.996, 1.413, 10.991], [5.994, 2.826, 10.991], [5.994, 4.238, 8.993], [3.996, 0.0, 12.99], [3.996, 1.413, 14.988], [5.994, 2.826, 14.988], [5.994, 4.238, 12.99], [3.996, 5.651, 0.999], [3.996, 7.064, 2.998], [5.994, 8.477, 2.998], [5.994, 9.889, 0.999], [3.996, 5.651, 4.996], [3.996, 7.064, 6.994], [5.994, 8.477, 6.994], [5.994, 9.889, 4.996], [3.996, 5.651, 8.993], [3.996, 7.064, 10.991], [5.994, 8.477, 10.991], [5.994, 9.889, 8.993], [3.996, 5.651, 12.99], [3.996, 7.064, 14.988], [5.994, 8.477, 14.988], [5.994, 9.889, 12.99], [7.992, 0.01, 16.998], [7.992, 1.495, 19.118], [2.016, 2.854, 19.032], [1.998, 4.234, 16.998], [7.992, 0.003, 21.04], [7.992, 1.495, 22.961], [2.016, 2.854, 23.047], [2.009, 4.257, 21.04], [7.992, 5.655, 16.998], [7.992, 7.058, 19.019], [2.011, 8.458, 19.035], [2.094, 9.798, 16.998], [7.992, 5.658, 21.04], [7.992, 7.058, 23.06], [2.011, 8.458, 23.044], [1.998, 9.884, 21.04], [3.996, 0.003, 16.998], [3.996, 1.407, 19.018], [5.976, 2.854, 19.032], [5.994, 4.234, 16.998], [3.996, 0.004, 21.04], [3.996, 1.407, 23.061], [5.976, 2.854, 23.047], [5.983, 4.257, 21.04], [3.996, 5.653, 16.998], [3.996, 7.036, 19.029], [5.981, 8.458, 19.035], [5.898, 9.798, 16.998], [3.996, 5.657, 21.04], [3.996, 7.036, 23.05], [5.981, 8.458, 23.044], [5.994, 9.884, 21.04], [7.992, 0.01, 25.081], [7.992, 1.495, 27.201], [2.016, 2.854, 27.115], [1.998, 4.234, 25.081], [7.992, 0.003, 29.123], [7.992, 1.495, 31.045], [2.016, 2.854, 31.13], [2.009, 4.257, 29.123], [7.992, 5.655, 25.081], [7.992, 7.058, 27.102], [2.011, 8.458, 27.119], [2.094, 9.798, 25.081], [7.992, 5.658, 29.123], [7.992, 7.058, 31.143], [2.011, 8.458, 31.127], [1.998, 9.884, 29.123], [3.996, 0.003, 25.081], [3.996, 1.407, 27.101], [5.976, 2.854, 27.115], [5.994, 4.234, 25.081], [3.996, 0.004, 29.123], [3.996, 1.407, 31.144], [5.976, 2.854, 31.13], [5.983, 4.257, 29.123], [3.996, 5.653, 25.081], [3.996, 7.036, 27.112], [5.981, 8.458, 27.119], [5.898, 9.798, 25.081], [3.996, 5.657, 29.123], [3.996, 7.036, 31.134], [5.981, 8.458, 31.127], [5.994, 9.884, 29.123]]}, "superlattice_after_relaxing": {"cell_A": [[7.992, 0.0, 0.0], [0.0, 11.302, 0.0], [0.0, 0.0, 32.154]], "symbols": ["Ge", "Ge", "Ge", "Ge", "Ge", "Ge", "Ge", "Ge", "Ge", "Ge", "Ge", "Ge", "Ge", "Ge", "Ge", "Ge", "Ge", "Ge", "Ge", "Ge", "Ge", "Ge", "Ge", "Ge", "Ge", "Ge", "Ge", "Ge", "Ge", "Ge", "Ge", "Ge", "Ge", "Ge", "Ge", "Ge", "Ge", "Ge", "Ge", "Ge", "Ge", "Ge", "Ge", "Ge", "Ge", "Ge", "Ge", "Ge", "Ge", "Ge", "Ge", "Ge", "Ge", "Ge", "Ge", "Ge", "Ge", "Ge", "Ge", "Ge", "Ge", "Ge", "Ge", "Ge", "In", "As", "Al", "As", "Al", "As", "Al", "As", "Al", "As", "Al", "As", "Al", "As", "Al", "As", "Al", "As", "Al", "As", "Al", "As", "Al", "As", "Al", "As", "Al", "As", "Al", "As", "Al", "As", "In", "As", "Al", "As", "Al", "As", "Al", "As", "Al", "As", "Al", "As", "Al", "As", "Al", "As", "Al", "As", "Al", "As", "Al", "As", "Al", "As", "Al", "As", "Al", "As", "Al", "As", "Al", "As"], "positions_A": [[-0.0, 0.026, 1.049], [-0.0, 1.518, 2.985], [1.998, 2.931, 2.99], [1.999, 4.266, 0.945], [-0.0, 0.091, 4.974], [0.0, 1.506, 6.969], [1.998, 2.918, 6.992], [1.999, 4.329, 4.994], [0.0, 0.091, 8.959], [0.0, 1.495, 10.953], [1.996, 2.911, 10.994], [1.998, 4.328, 8.995], [0.0, 0.096, 12.951], [0.0, 1.527, 14.915], [2.023, 2.881, 14.936], [2.006, 4.35, 12.979], [-0.0, 5.676, 1.025], [-0.0, 7.164, 2.976], [1.999, 8.578, 2.989], [1.996, 9.919, 0.948], [-0.0, 5.742, 4.975], [-0.0, 7.153, 6.978], [1.998, 8.567, 6.993], [1.998, 9.978, 4.993], [0.0, 5.743, 8.982], [0.0, 7.155, 10.983], [1.995, 8.574, 10.998], [1.997, 9.981, 8.991], [0.0, 5.754, 12.988], [0.0, 7.081, 15.041], [2.012, 8.472, 14.944], [2.001, 9.985, 13.007], [3.996, 0.025, 1.028], [3.996, 1.516, 2.977], [5.993, 2.931, 2.99], [5.993, 4.266, 0.945], [3.996, 0.09, 4.974], [3.996, 1.503, 6.977], [5.993, 2.918, 6.992], [5.993, 4.329, 4.994], [3.996, 0.091, 8.979], [3.996, 1.498, 10.981], [5.996, 2.911, 10.994], [5.993, 4.328, 8.995], [3.996, 0.103, 12.991], [3.996, 1.434, 15.041], [5.969, 2.881, 14.936], [5.986, 4.35, 12.979], [3.996, 5.678, 1.032], [3.996, 7.164, 2.98], [5.993, 8.578, 2.989], [5.996, 9.919, 0.948], [3.996, 5.741, 4.975], [3.996, 7.153, 6.975], [5.993, 8.567, 6.993], [5.994, 9.978, 4.993], [3.996, 5.744, 8.976], [3.996, 7.168, 10.965], [5.997, 8.574, 10.998], [5.995, 9.981, 8.991], [3.996, 5.758, 12.952], [3.996, 7.051, 15.012], [5.979, 8.472, 14.944], [5.99, 9.985, 13.007], [7.992, -0.01, 16.971], [7.992, 1.399, 19.152], [2.012, 2.752, 19.052], [1.997, 4.178, 17.038], [7.992, -0.086, 21.068], [7.992, 1.403, 22.992], [2.014, 2.764, 23.052], [2.009, 4.171, 21.049], [7.992, 5.609, 17.021], [7.992, 6.969, 19.065], [2.009, 8.361, 19.053], [2.082, 9.749, 17.039], [7.992, 5.567, 21.07], [7.992, 6.975, 23.078], [2.01, 8.372, 23.048], [1.998, 9.799, 21.048], [3.996, -0.049, 17.018], [3.996, 1.318, 19.06], [5.979, 2.752, 19.052], [5.995, 4.178, 17.038], [3.996, -0.085, 21.068], [3.996, 1.323, 23.079], [5.978, 2.764, 23.052], [5.983, 4.171, 21.049], [3.996, 5.606, 17.014], [3.996, 6.949, 19.069], [5.982, 8.361, 19.053], [5.91, 9.749, 17.039], [3.996, 5.568, 21.071], [3.996, 6.953, 23.073], [5.982, 8.372, 23.048], [5.993, 9.799, 21.048], [7.992, -0.073, 25.121], [7.992, 1.422, 27.243], [2.017, 2.774, 27.108], [1.997, 4.149, 25.078], [7.992, -0.091, 29.152], [7.992, 1.354, 31.135], [1.998, 2.782, 31.133], [2.004, 4.166, 29.112], [7.992, 5.568, 25.089], [7.992, 6.972, 27.103], [2.013, 8.364, 27.102], [2.094, 9.715, 25.079], [7.992, 5.565, 29.115], [7.992, 7.016, 31.105], [1.995, 8.446, 31.128], [1.998, 9.802, 29.083], [3.996, -0.082, 25.091], [3.996, 1.33, 27.102], [5.975, 2.774, 27.108], [5.995, 4.149, 25.078], [3.996, -0.089, 29.107], [3.996, 1.355, 31.103], [5.994, 2.782, 31.133], [5.987, 4.166, 29.112], [3.996, 5.563, 25.096], [3.996, 6.941, 27.129], [5.979, 8.364, 27.102], [5.897, 9.715, 25.079], [3.996, 5.567, 29.148], [3.996, 7.027, 31.122], [5.996, 8.446, 31.128], [5.994, 9.802, 29.083]]}, "run_times": ["r²SCAN+rVV10 relaxation of a strained layer in VASP, 2 runs (4 to 32 atoms): 121 to 859 s each on 16 vCPUs (AMD EPYC).", "r²SCAN and HSE06 levels of a strained layer in VASP, 2 runs (4 to 32 atoms): 413 to 621 s each on 16 vCPUs (AMD EPYC).", "r²SCAN levels of a strained layer, without and with spin–orbit coupling, in VASP, 2 runs (4 to 32 atoms): 45 to 259 s each on 16 vCPUs (AMD EPYC, Intel Xeon).", "r²SCAN relaxation of the superlattice in VASP (128 atoms): 1,747 s on 60 vCPUs (AMD EPYC)."]}